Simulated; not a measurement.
{"formula": "EuPb3", "space_group": "Pm-3m", "property": "Bader charges", "method": {"name": "r²SCAN, with Bader's analysis of the density", "program": "our DFT code", "known_error": "In our tests on over 100 crystals, our DFT code's and VASP's mean charges of an element differed by 0.01 e in the median, and by about 0.3 e at most, in perchlorates, where our DFT code's match a calculation with all the electrons."}, "notes": ["A Bader charge is not an oxidation state: in a salt it's usually smaller, and in an alloy it also counts how the atoms share the space.", "Our own script averages the atoms' charges, and gives any maximum of the density on a bond between two like atoms of a non-metal or metalloid to those atoms.", "Electrons between the atoms, as in an electride, count as an atom's unless the density has a maximum there.", "The values leave out spin–orbit coupling.", "The remaining notes are on the crystal's structure and ground state.", "r²SCAN puts Eu's filled 4f levels too high, which narrows the gap of a compound of divalent Eu or closes it, and its volume can be 5% too small.", "r²SCAN can choose the wrong magnetic order in a metal."], "caution": "The crystal's structure or ground state is in some doubt; see the notes after the results.", "structure": {"cell": {"a": 4.932}, "sites": [["Eu", "1a", 0, 0, 0], ["Pb", "3c", 0, 0.5, 0.5]], "relaxed_in": "r²SCAN", "starting_structure": "a measured one from the Crystallography Open Database"}, "values": {"mean_charges_e": {"Eu": 1.22, "Pb": -0.41}, "mean_basin_volumes_Å3": {"Eu": 21.8, "Pb": 32.7}}, "ground_state": {"method": "r²SCAN", "program": "our DFT code", "energy_above_hull_meV_per_atom": 0, "magnetic_order": "antiferromagnetic"}, "notes_on_the_results": {"notes": ["The remaining notes are on the crystal's structure and ground state.", "Learned potentials relaxed some other structures of this formula and put them higher, and DFT didn't calculate them, so one may still be lower.", "Spin–orbit coupling takes the ground state's density of states at the Fermi level from 0.27 to 0.40 per eV per atom."]}, "run_times": {"this_property": ["Our DFT code, r²SCAN single point with Bader charges (8 atoms, 1,024 k-points, spin-polarised): 15 s on 16 vCPUs (AMD EPYC)."]}}